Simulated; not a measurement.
{"material": "KTaO₃/NaSbO₃ on Ba₀.₅Pb₀.₅Ti₀.₂₅Ge₀.₇₅O₃(001)", "family": "junctions of perovskite oxides", "design": {"substrate": "Ba0.5Pb0.5Ti0.25Ge0.75O3", "face": "001", "first": "KTaO3", "second": "NaSbO3"}, "junction": "KTaO₃/NaSbO₃ on Ba₀.₅Pb₀.₅Ti₀.₂₅Ge₀.₇₅O₃(001)", "structure": "perovskite", "substrate": "Ba₀.₅Pb₀.₅Ti₀.₂₅Ge₀.₇₅O₃", "face": "(001)", "method": {"program": "dft", "version": "0.2.0 for most permittivities and relaxations of superlattices", "settings": "PAW at 520 eV. Each layer is relaxed in r²SCAN as a strained bulk crystal. Its band edges are those of a dielectric-dependent hybrid, which is PBE0 with its share of exact exchange set once to the inverse of the layer's electronic permittivity in r²SCAN. r²SCAN adds the shifts from a finer k-mesh and from spin–orbit coupling. The potentials at the atoms of an r²SCAN superlattice line up the two layers, whose middles are held while the interfaces relax, and the barriers are the mean of its two interfaces'."}, "check_against_measurements": {"summary": "The barrier for holes was compared with five measured junctions (Schafranek et al., 2011; Treske et al., 2015; Baniecki et al., 2017; Kim et al., 2019; Hoffmann et al., 2026), which are too few for a verdict. Two of the five are photoemission values that their authors think 0.3 and 0.4 eV too small, and two more junctions were left out since laboratories disagree. Its mean error was 0.58 eV in a value, more than the measured values' mean size of 0.34 eV, and 0.43 eV in a change between two junctions, which beats predicting no change (0.73 eV) only through one of the five. Two barriers calculated as 1.1 eV were measured as 0.16 and 0.30 eV, and one calculated as −0.54 eV as 0.15 eV. HSE06, which hadn't been chosen beforehand, did better on the same five, with 0.37 eV in a value and 0.16 eV in a change. The barrier for electrons did worse than predicting no change, with a mean error of 1.2 eV on six junctions, whose values were derived from valence offsets and gaps, or from tunnelling fits that their authors call underestimates (Kim et al., 2017 and 2019; Cho et al., 2021). Alloys and the gaps are unchecked.", "properties": {"barrier for holes": {"bar": "missed, with too few cases, an error in a change of 0.43 eV, against a bar of 0.35 and 0.73 for predicting no change, and an error in a value of 0.58 eV, against a bar of 0.17", "least_change_taken_as_resolved": "0.75 eV"}}, "failed": {"barrier for electrons": "an error in a change of 0.83 eV, against a bar of 0.13 and 0.27 for predicting no change"}}, "warnings": "An alloy is one small ordered cell, the interfaces are undoped, and the atoms don't vibrate. Whether a layer could be grown, or would relax its strain, separate or take another structure, is untested. Each bulk layer keeps a centre of inversion, so a ferroelectric is calculated unpolarised. The superlattice's free planes can polarise. In five junctions with a titanate, barring their moves in the plane changed the r²SCAN line-up by up to 0.05 eV. Relaxed in the DFT code's r²SCAN, eleven alloys' lattice constants lay from 0.1% below to 0.8% above the interpolated ones, so an alloy's strains can be out by that much. Two B cations in equal amounts are in rock-salt order, whose gap may be far from a random alloy's. The layers share an AO plane at one interface and a BO₂ plane at the other, and the barriers are the mean of the two. Those planes leave no charge even where the cations' valences differ, so any electron gas is left out.", "definitions": "The barrier for electrons is the second layer's conduction edge less the first's, and that for holes is the first's valence edge less the second's. Of the four methods, the last is the result, and the only one that the check against measurements speaks of. The substrate only sets the lattice in the plane. Strain is positive under tension, against a lattice that in an alloy is interpolated linearly between calculated ones.", "barriers_from_the_first_layer_into_the_second_eV": {"r²SCAN": {"electrons": -1.008, "holes": 0.107}, "HSE06": {"electrons": -1.264, "holes": 0.265}, "dielectric-dependent hybrid": {"electrons": -1.178, "holes": 0.532}, "that hybrid with spin–orbit coupling": {"electrons": -1.03, "holes": 0.534}}, "calculated_alignment": "staggered (type II)", "layers": [{"material": "KTaO₃", "is_an_ordered_model_of_an_alloy": false, "strains_along_the_cell_vectors_in_the_plane_percent": [-2.25, -2.25], "principal_strains_in_the_plane_percent": [-2.25, -2.25], "strain_along_the_growth_percent": 0.85, "mean_bonds_A": {"Ta–O": 1.971}, "mean_B_O_B_angles_degrees": {"in the plane": 179.8, "across the plane": 179.9}, "electronic_permittivity_r2scan": 4.86, "share_of_exact_exchange": 0.206, "orbitals_of_the_edges_r2scan": {"valence": {"O 2p": 0.999}, "conduction": {"Ta 5d": 1.0}}, "gap_eV": {"r²SCAN": 2.683, "HSE06": 3.644, "dielectric-dependent hybrid": 4.003, "that hybrid with spin–orbit coupling": 3.858}, "structure_before_relaxing_A": {"symbols": ["O", "O", "O", "O", "O", "O", "O", "O", "O", "O", "O", "O", "Ta", "Ta", "Ta", "Ta", "K", "K", "K", "K"], "cell": [[5.516, 0.0, 0.0], [0.0, 5.516, 0.0], [0.0, 0.0, 8.089736]], "positions": [[1.2411, 1.5169, -0.202254], [3.9991, 1.2411, 0.202254], [1.5169, 4.2749, -0.202254], [4.2749, 3.9991, 0.202254], [0.275786, 0.0, 2.022434], [2.482214, 2.758, 2.022434], [1.2411, 1.5169, 4.247122], [3.9991, 1.2411, 3.842614], [1.5169, 4.2749, 4.247122], [4.2749, 3.9991, 3.842614], [-0.275786, 0.0, 6.067302], [3.033786, 2.758, 6.067302], [0.0, 0.0, 0.0], [2.758, 2.758, 0.0], [0.0, 0.0, 4.044868], [2.758, 2.758, 4.044868], [2.758, 0.0, 2.022434], [0.0, 2.758, 2.022434], [2.758, 0.0, 6.067302], [0.0, 2.758, 6.067302]]}, "structure_after_relaxing_A": {"symbols": ["O", "O", "O", "O", "O", "O", "O", "O", "O", "O", "O", "O", "Ta", "Ta", "Ta", "Ta", "K", "K", "K", "K"], "cell": [[5.516, 0.0, 0.0], [0.0, 5.516, 0.0], [0.0, 0.0, 8.047934]], "positions": [[1.376304, 1.381691, 8.047062], [4.134304, 1.376309, 0.000871], [1.381696, 4.139691, 8.047062], [4.139696, 4.134309, 0.000871], [0.001047, 0.00025, 2.011983], [2.756953, 2.75825, 2.011983], [1.376304, 1.381691, 4.024838], [4.134304, 1.376309, 4.023095], [1.381696, 4.139691, 4.024838], [4.139696, 4.134309, 4.023095], [5.514953, -0.00025, 6.03595], [2.759047, 2.75775, 6.03595], [0.0, -0.0, 0.0], [2.758, 2.758, 0.0], [0.0, -0.0, 4.023967], [2.758, 2.758, 4.023967], [2.758174, 5.7e-05, 2.011983], [-0.000174, 2.758057, 2.011983], [2.757826, -5.7e-05, 6.03595], [0.000174, 2.757943, 6.03595]]}}, {"material": "NaSbO₃", "is_an_ordered_model_of_an_alloy": false, "strains_along_the_cell_vectors_in_the_plane_percent": [1.66, 1.66], "principal_strains_in_the_plane_percent": [1.66, 1.66], "strain_along_the_growth_percent": -0.47, "mean_bonds_A": {"Sb–O": 1.994}, "mean_B_O_B_angles_degrees": {"in the plane": 153.6, "across the plane": 150.4}, "electronic_permittivity_r2scan": 4.02, "share_of_exact_exchange": 0.249, "orbitals_of_the_edges_r2scan": {"valence": {"O 2p": 0.998}, "conduction": {"O 2s": 0.168, "O 2p": 0.459, "Sb 5s": 0.311, "Na 3s": 0.06}}, "gap_eV": {"r²SCAN": 1.783, "HSE06": 2.646, "dielectric-dependent hybrid": 3.357, "that hybrid with spin–orbit coupling": 3.362}, "structure_before_relaxing_A": {"symbols": ["O", "O", "O", "O", "O", "O", "O", "O", "O", "O", "O", "O", "Sb", "Sb", "Sb", "Sb", "Na", "Na", "Na", "Na"], "cell": [[5.516, 0.0, 0.0], [0.0, 5.516, 0.0], [0.0, 0.0, 7.597637]], "positions": [[1.2411, 1.5169, -0.189954], [3.9991, 1.2411, 0.189954], [1.5169, 4.2749, -0.189954], [4.2749, 3.9991, 0.189954], [0.275781, 0.0, 1.899409], [2.482219, 2.758, 1.899409], [1.2411, 1.5169, 3.988772], [3.9991, 1.2411, 3.608864], [1.5169, 4.2749, 3.988772], [4.2749, 3.9991, 3.608864], [-0.275781, 0.0, 5.698227], [3.033781, 2.758, 5.698227], [0.0, 0.0, 0.0], [2.758, 2.758, 0.0], [0.0, 0.0, 3.798818], [2.758, 2.758, 3.798818], [2.758, 0.0, 1.899409], [0.0, 2.758, 1.899409], [2.758, 0.0, 5.698227], [0.0, 2.758, 5.698227]]}, "structure_after_relaxing_A": {"symbols": ["O", "O", "O", "O", "O", "O", "O", "O", "O", "O", "O", "O", "Sb", "Sb", "Sb", "Sb", "Na", "Na", "Na", "Na"], "cell": [[5.516, 0.0, 0.0], [0.0, 5.516, 0.0], [0.0, 0.0, 7.637187]], "positions": [[1.161994, 1.586506, 7.292086], [3.919994, 1.171494, 0.345101], [1.596006, 4.344506, 7.292086], [4.354006, 3.929494, 0.345101], [0.489783, 0.118438, 1.909297], [2.268217, 2.876438, 1.909297], [1.161994, 1.586506, 4.163695], [3.919994, 1.171494, 3.473492], [1.596006, 4.344506, 4.163695], [4.354006, 3.929494, 3.473492], [5.026217, -0.118438, 5.72789], [3.247783, 2.639562, 5.72789], [0.0, -0.0, 0.0], [2.758, 2.758, 0.0], [0.0, -0.0, 3.818593], [2.758, 2.758, 3.818593], [2.802048, -0.188782, 1.909297], [-0.044048, 2.569218, 1.909297], [2.713952, 0.188782, 5.72789], [0.044048, 2.946782, 5.72789]]}}], "superlattice": {"thicknesses_A": {"KTaO₃": 22.1, "NaSbO₃": 24.8}, "atoms_held": [1, 3, 6, 8, 11, 14, 17, 20, 23, 26, 29, 31, 34, 36, 39, 42, 45, 48, 51, 53, 56, 59, 63, 66, 70, 73, 76, 79, 82, 85, 89, 92, 95, 98, 102, 105, 108, 111, 115, 118], "structure_before_relaxing_A": {"symbols": ["O", "O", "O", "O", "O", "O", "O", "O", "O", "O", "O", "O", "O", "O", "O", "O", "O", "O", "O", "O", "O", "O", "O", "O", "O", "O", "O", "O", "O", "O", "O", "O", "O", "Ta", "Ta", "Ta", "Ta", "Ta", "Ta", "Ta", "Ta", "Ta", "Ta", "Ta", "K", "K", "K", "K", "K", "K", "K", "K", "K", "K", "K", "O", "O", "O", "O", "O", "O", "O", "O", "O", "O", "O", "O", "O", "O", "O", "O", "O", "O", "O", "O", "O", "O", "O", "O", "O", "O", "O", "O", "O", "O", "O", "O", "O", "O", "O", "O", "O", "O", "O", "Sb", "Sb", "Sb", "Sb", "Sb", "Sb", "Sb", "Sb", "Sb", "Sb", "Sb", "Sb", "Sb", "Na", "Na", "Na", "Na", "Na", "Na", "Na", "Na", "Na", "Na", "Na", "Na", "Na"], "cell": [[5.516, 0.0, 0.0], [0.0, 5.516, 0.0], [0.0, 0.0, 46.952676]], "positions": [[1.376304, 1.381691, 46.951805], [1.376304, 1.381691, 8.047062], [1.376304, 1.381691, 16.094996], [4.134304, 1.376309, 8.048805], [4.134304, 1.376309, 16.096739], [1.381696, 4.139691, 46.951805], [1.381696, 4.139691, 8.047062], [1.381696, 4.139691, 16.094996], [4.139696, 4.134309, 8.048805], [4.139696, 4.134309, 16.096739], [0.001047, 0.00025, 2.011983], [0.001047, 0.00025, 10.059917], [0.001047, 0.00025, 18.107851], [2.756953, 2.75825, 2.011983], [2.756953, 2.75825, 10.059917], [2.756953, 2.75825, 18.107851], [1.376304, 1.381691, 4.024838], [1.376304, 1.381691, 12.072772], [1.376304, 1.381691, 20.120706], [4.134304, 1.376309, 4.023095], [4.134304, 1.376309, 12.071029], [4.134304, 1.376309, 20.118963], [1.381696, 4.139691, 4.024838], [1.381696, 4.139691, 12.072772], [1.381696, 4.139691, 20.120706], [4.139696, 4.134309, 4.023095], [4.139696, 4.134309, 12.071029], [4.139696, 4.134309, 20.118963], [5.514953, 5.51575, 6.03595], [5.514953, 5.51575, 14.083884], [2.759047, 2.75775, 6.03595], [2.759047, 2.75775, 14.083884], [2.759047, 2.75775, 22.131818], [-0.0, -0.0, 0.0], [-0.0, -0.0, 8.047934], [-0.0, -0.0, 16.095868], [2.758, 2.758, 8.047934], [2.758, 2.758, 16.095868], [-0.0, -0.0, 4.023967], [-0.0, -0.0, 12.071901], [-0.0, -0.0, 20.119835], [2.758, 2.758, 4.023967], [2.758, 2.758, 12.071901], [2.758, 2.758, 20.119835], [2.758174, 5.7e-05, 2.011983], [2.758174, 5.7e-05, 10.059917], [2.758174, 5.7e-05, 18.107851], [5.515826, 2.758057, 2.011983], [5.515826, 2.758057, 10.059917], [5.515826, 2.758057, 18.107851], [2.757826, 5.515943, 6.03595], [2.757826, 5.515943, 14.083884], [0.000174, 2.757943, 6.03595], [0.000174, 2.757943, 14.083884], [0.000174, 2.757943, 22.131818], [1.161994, 1.586506, 23.696014], [1.161994, 1.586506, 31.333201], [1.161994, 1.586506, 38.970388], [3.919994, 1.171494, 24.386216], [3.919994, 1.171494, 32.023403], [3.919994, 1.171494, 39.66059], [3.919994, 1.171494, 0.345101], [1.596006, 4.344506, 23.696014], [1.596006, 4.344506, 31.333201], [1.596006, 4.344506, 38.970388], [4.354006, 3.929494, 24.386216], [4.354006, 3.929494, 32.023403], [4.354006, 3.929494, 39.66059], [4.354006, 3.929494, 0.345101], [0.489783, 0.118438, 25.950412], [0.489783, 0.118438, 33.587599], [0.489783, 0.118438, 41.224786], [2.268217, 2.876438, 25.950412], [2.268217, 2.876438, 33.587599], [2.268217, 2.876438, 41.224786], [1.161994, 1.586506, 28.20481], [1.161994, 1.586506, 35.841997], [1.161994, 1.586506, 43.479184], [3.919994, 1.171494, 27.514607], [3.919994, 1.171494, 35.151794], [3.919994, 1.171494, 42.788981], [1.596006, 4.344506, 28.20481], [1.596006, 4.344506, 35.841997], [1.596006, 4.344506, 43.479184], [4.354006, 3.929494, 27.514607], [4.354006, 3.929494, 35.151794], [4.354006, 3.929494, 42.788981], [5.026217, 5.397562, 22.131818], [5.026217, 5.397562, 29.769005], [5.026217, 5.397562, 37.406192], [5.026217, 5.397562, 45.043379], [3.247783, 2.639562, 29.769005], [3.247783, 2.639562, 37.406192], [3.247783, 2.639562, 45.043379], [-0.0, 0.0, 24.041115], [-0.0, 0.0, 31.678302], [-0.0, 0.0, 39.315489], [2.758, 2.758, 24.041115], [2.758, 2.758, 31.678302], [2.758, 2.758, 39.315489], [2.758, 2.758, 0.0], [-0.0, 0.0, 27.859708], [-0.0, 0.0, 35.496895], [-0.0, 0.0, 43.134082], [2.758, 2.758, 27.859708], [2.758, 2.758, 35.496895], [2.758, 2.758, 43.134082], [2.802048, 5.327218, 25.950412], [2.802048, 5.327218, 33.587599], [2.802048, 5.327218, 41.224786], [5.471952, 2.569218, 25.950412], [5.471952, 2.569218, 33.587599], [5.471952, 2.569218, 41.224786], [2.713952, 0.188782, 22.131818], [2.713952, 0.188782, 29.769005], [2.713952, 0.188782, 37.406192], [2.713952, 0.188782, 45.043379], [0.044048, 2.946782, 29.769005], [0.044048, 2.946782, 37.406192], [0.044048, 2.946782, 45.043379]]}, "structure_after_relaxing_A": {"symbols": ["O", "O", "O", "O", "O", "O", "O", "O", "O", "O", "O", "O", "O", "O", "O", "O", "O", "O", "O", "O", "O", "O", "O", "O", "O", "O", "O", "O", "O", "O", "O", "O", "O", "Ta", "Ta", "Ta", "Ta", "Ta", "Ta", "Ta", "Ta", "Ta", "Ta", "Ta", "K", "K", "K", "K", "K", "K", "K", "K", "K", "K", "K", "O", "O", "O", "O", "O", "O", "O", "O", "O", "O", "O", "O", "O", "O", "O", "O", "O", "O", "O", "O", "O", "O", "O", "O", "O", "O", "O", "O", "O", "O", "O", "O", "O", "O", "O", "O", "O", "O", "O", "Sb", "Sb", "Sb", "Sb", "Sb", "Sb", "Sb", "Sb", "Sb", "Sb", "Sb", "Sb", "Sb", "Na", "Na", "Na", "Na", "Na", "Na", "Na", "Na", "Na", "Na", "Na", "Na", "Na"], "cell": [[5.516, 0.0, 0.0], [0.0, 5.516, 0.0], [0.0, 0.0, 46.952676]], "positions": [[1.314641, 1.452511, 46.811347], [1.376304, 1.381691, 8.047062], [1.376918, 1.380659, 16.077387], [4.134304, 1.376309, 8.048805], [4.135933, 1.381701, 16.109196], [1.463757, 4.212466, 46.802215], [1.381696, 4.139691, 8.047062], [1.375904, 4.137712, 16.072654], [4.139696, 4.134309, 8.048805], [4.133334, 4.140377, 16.1049], [0.09191, -0.004421, 2.03071], [0.001047, 0.00025, 10.059917], [0.044386, -0.004236, 18.099706], [2.657184, 2.75894, 2.026431], [2.756953, 2.75825, 10.059917], [2.703981, 2.767812, 18.099067], [1.38096, 1.37121, 4.072161], [1.376304, 1.381691, 12.072772], [1.383042, 1.378361, 20.170281], [4.137916, 1.376414, 4.00402], [4.134304, 1.376309, 12.071029], [4.130787, 1.378286, 20.008481], [1.374138, 4.128931, 4.074486], [1.381696, 4.139691, 12.072772], [1.409197, 4.174309, 20.194488], [4.133154, 4.135172, 4.00576], [4.139696, 4.134309, 12.071029], [4.152246, 4.127347, 20.02981], [5.499485, 5.51439, 6.044693], [5.514953, 5.51575, 14.083884], [2.773471, 2.755356, 6.035262], [2.759047, 2.75775, 14.083884], [2.924956, 2.690866, 22.080597], [-0.026254, 0.005765, 0.024006], [0.0, 0.0, 8.047934], [0.003699, 5.8e-05, 16.090625], [2.758, 2.758, 8.047934], [2.755038, 2.759057, 16.091275], [0.00578, -0.006325, 4.032091], [0.0, 0.0, 12.071901], [-0.015921, 0.017457, 20.101932], [2.75244, 2.75212, 4.032606], [2.758, 2.758, 12.071901], [2.761738, 2.773934, 20.103348], [2.757196, -0.013345, 2.039948], [2.758174, 5.7e-05, 10.059917], [2.757277, 0.005162, 18.097988], [5.511547, 2.744411, 2.043306], [5.515826, 2.758057, 10.059917], [5.512962, 2.762041, 18.093317], [2.758993, 5.513219, 6.041719], [2.757826, 5.515943, 14.083884], [-0.001401, 2.755055, 6.041898], [0.000174, 2.757943, 14.083884], [0.009704, 2.807742, 22.039157], [1.200855, 1.568248, 23.872161], [1.161994, 1.586506, 31.333201], [1.163042, 1.588664, 38.967324], [3.945001, 1.174011, 24.295959], [3.919994, 1.171494, 32.023403], [3.921574, 1.175395, 39.660978], [4.069064, 1.311309, 0.174487], [1.641251, 4.378052, 23.744061], [1.596006, 4.344506, 31.333201], [1.596102, 4.346582, 38.965825], [4.370806, 3.921853, 24.301056], [4.354006, 3.929494, 32.023403], [4.35485, 3.933678, 39.660574], [4.215556, 4.059962, 0.167512], [0.456582, 0.064781, 25.964582], [0.489783, 0.118438, 33.587599], [0.489019, 0.121653, 41.214733], [2.320702, 2.904249, 25.961178], [2.268217, 2.876438, 33.587599], [2.273747, 2.884506, 41.218066], [1.162339, 1.588062, 28.187224], [1.161994, 1.586506, 35.841997], [1.146333, 1.612336, 43.45231], [3.919618, 1.164636, 27.511709], [3.919994, 1.171494, 35.151794], [3.908874, 1.164216, 42.81099], [1.600624, 4.342073, 28.22115], [1.596006, 4.344506, 35.841997], [1.613643, 4.367487, 43.461275], [4.368883, 3.915467, 27.537636], [4.354006, 3.929494, 35.151794], [4.365235, 3.921608, 42.81644], [5.269784, 5.532298, 22.08844], [5.023879, 5.403431, 29.774422], [5.026217, 5.397562, 37.406192], [5.174934, 5.467294, 45.035898], [3.251472, 2.62846, 29.774943], [3.247783, 2.639562, 37.406192], [3.162184, 2.677273, 45.043845], [0.029616, -0.008181, 24.043962], [0.0, 0.0, 31.678302], [0.00032, 0.003098, 39.309542], [2.75951, 2.757041, 24.047108], [2.758, 2.758, 31.678302], [2.758949, 2.761315, 39.312412], [2.766278, 2.764124, 0.030057], [-0.000386, -0.005344, 27.869678], [0.0, 0.0, 35.496895], [0.008172, 0.002752, 43.11804], [2.767813, 2.760182, 27.868989], [2.758, 2.758, 35.496895], [2.750673, 2.760317, 43.128579], [2.792129, 5.356383, 25.920921], [2.802048, 5.327218, 33.587599], [2.802902, 5.331504, 41.225802], [5.501826, 2.58014, 25.951775], [5.471952, 2.569218, 33.587599], [5.473468, 2.575672, 41.227389], [2.770754, 0.100146, 22.057651], [2.714499, 0.190664, 29.773407], [2.713952, 0.188782, 37.406192], [2.755307, 0.130062, 45.068782], [0.047619, 2.943605, 29.765128], [0.044048, 2.946782, 37.406192], [0.009309, 2.880381, 45.071238]]}}, "run_times": ["r²SCAN relaxation of a strained layer in the DFT code, 4 runs (20 atoms): 26 to 41 s each on 16 vCPUs (Intel Xeon).", "r²SCAN bands and permittivity of a strained layer in the DFT code, 2 runs (20 atoms): 59 to 100 s each on 16 vCPUs (Intel Xeon).", "r²SCAN, HSE06, dielectric-dependent hybrid and spin–orbit levels of a strained layer in the DFT code, 2 runs (20 atoms): 101 to 247 s each on 16 vCPUs (Intel Xeon).", "r²SCAN relaxation of the superlattice (120 atoms): 267 s on 16 vCPUs (Intel Xeon)."]}